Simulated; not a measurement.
{"formula": "Pb3Bi2S6", "space_group": "Cmcm", "property": "relaxed structure and ground state", "method": {"name": "PBE", "program": "dft", "in_general": "The crystal is relaxed with density functional theory in a plane-wave PAW code, using PBE, a GGA functional, with spin. DFT starts from a learned potential's guess (PET-MAD or PET-OMat) where that lies near the starting structure, and from the starting structure too where the guess goes far. A few collinear magnetic orders are tried wherever a moment survives, and the relaxation keeps the starting symmetry unless such an order lowers it. All this is at 0 K, for perfectly ordered crystals, without zero-point energy, spin–orbit coupling, a Hubbard U or long-range dispersion forces.", "caveats": ["Spin–orbit coupling, which is left out, may narrow or close this gap. In our tests on 266 insulators with bismuth, pooled over methods from PBE and r²SCAN to hybrids and G₀W₀, it took 0.45 eV off the gap in the median, and up to 1.7.", "The real crystal has Pb and Bi mixed almost equally on two sites. This is an ordered model of it, with Bi on the one that it seems to prefer."]}, "values": {"volume_Å3_per_atom": 26.72, "density_g_per_cm3": 6.96, "formation_energy_eV_per_atom": -0.454, "band_gap_eV": 0.77, "least_direct_gap_eV": 0.77, "magnetic_order": "none"}, "structure": {"cell": {"a": 4.126, "b": 13.637, "c": 20.897}, "sites": [["Pb", "4c", 0, 0.1774, 0.25], ["Bi", "8f", 0, 0.0868, 0.6339], ["Pb", "8f", 0, 0.3595, 0.5467], ["S", "4a", 0, 0, 0], ["S", "4c", 0, 0.8232, 0.25], ["S", "8f", 0, 0.2759, 0.1009], ["S", "8f", 0, 0.4535, 0.6647]], "relaxed_in": "PBE", "starting_structure": "a guess, made by exchanging Pb and Bi on two sites of an entry of the Crystallography Open Database", "before_relaxation": {"space_group": "Cmcm", "cell": {"a": 4.09, "b": 13.58, "c": 20.51}, "sites": [["Pb", "4c", 0, 0.1632, 0.25], ["Bi", "8f", 0, 0.082, 0.6428], ["Pb", "8f", 0, 0.3622, 0.5441], ["S", "4a", 0, 0, 0], ["S", "4c", 0, 0.81, 0.25], ["S", "8f", 0, 0.275, 0.087], ["S", "8f", 0, 0.457, 0.673]]}}, "notes_on_the_results": {"notes": ["Relaxed Pb₃Bi₂S₆: space group Cmcm, 22 atoms in the primitive cell, 26.72 Å³ per atom, 6.96 g/cm³", "Neighbours: Pb1 has 8 S (2 at 2.86, 4 at 3.26 and 2 at 3.39 Å, the nearest two 92° apart). Bi has 6 S at 2.72 to 3.04 Å [BiS₆ octahedron, uneven bonds, angles 85 to 95°]. Pb2 has 6 S at 2.78 to 3.29 Å [PbS₆ octahedron, uneven bonds, angles 85 to 98°]. S1 has 4 Pb at 2.98 Å and 2 Bi at 3.04 Å. S2 has 2 Bi at 2.72 Å and 2 Pb at 2.86 Å. S3 has 2 Bi at 2.87 Å and 4 Pb (2 at 2.99, 1 at 3.29 and 1 at 3.39 Å). S4 has 3 Pb (1 at 2.78 and 2 at 3.26 Å) and 2 Bi at 2.82 Å.", "DFT ends in this structure both from the starting structure and from a learned potential's guess.", "Formation energy: −0.454 eV per atom, from fcc Pb (space group Fm-3m), rhombohedral Bi (space group R-3m) and orthorhombic S₈ (space group Fddd).", "Magnetism: no moments survive from a start with parallel spins.", "Band gap (PBE): 0.77 eV, direct, at the zone-boundary point k = (0, 1, 0). Spin–orbit coupling, which is left out, may narrow or close this gap. In our tests on 266 insulators with bismuth, pooled over methods from PBE and r²SCAN to hybrids and G₀W₀, it took 0.45 eV off the gap in the median, and up to 1.7. Here k is in the reciprocal axes of the conventional cell."]}, "run_times": {"this_calculation": ["The learned potential PET-MAD, first guess at the structure, which DFT may not use (22 atoms): 9 s on 4 vCPUs (Intel Xeon).", "PBE single point, 2 runs (22 atoms, 24 k-points, spin-polarised): 20 to 21 s each on 4 vCPUs (AMD EPYC).", "PBE relaxation, 3 runs (22 atoms): from 13 s to 23 s (both of those: 40 k-points, 7 steps) on 16 vCPUs, summing to 50 s.", "PBE relaxation, 2 runs (22 atoms, 24 k-points): 18 s (4 steps) and 35 s (9 steps) on 4 vCPUs (AMD EPYC).", "PBE single point with band energies (22 atoms, 48 k-points, bands at 62 k-points): 16 s on 16 vCPUs (AMD EPYC).", "PBE single point with band energies (22 atoms, 48 k-points, bands at 13 k-points): 16 s on 4 vCPUs (AMD EPYC).", "Together these used 26 vCPU-minutes."]}}